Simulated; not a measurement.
{"formula": "Ti3NiPt2GaAl2", "space_group": "Amm2", "property": "magnetic ordering temperature, exchange couplings and magnons", "method": {"name": "r²SCAN linear response, with a classical Monte Carlo", "program": "The DFT code and UppASD 6.0.2"}, "notes": ["The spins are turned slightly, with all the electrons free to relax, and the energy is mapped on E = −Σ J e·e over pairs of unit vectors, so a positive J favours parallel spins.", "The model leaves out anisotropy, which can hold a collinear order against a small gain.", "The Curie–Weiss temperature is much rougher than an ordering temperature, and can have the wrong sign where couplings compete.", "A coupling's neighbours are the number of such pairs that an atom of its first site has, on average.", "An element's sites are numbered as they come in the structure.", "The values leave out spin–orbit coupling."], "caution": "Some of these results are doubtful; see the notes after them.", "structure": {"cell": {"a": 3.058, "b": 12.315, "c": 7.153}, "sites": [["Ti", "2a", 0, 0, 0], ["Ti", "4d", 0, 0.1883, 0.4234], ["Ni", "2a", 0, 0, 0.6128], ["Pt", "4e", 0.5, 0.1693, 0.1129], ["Ga", "2b", 0.5, 0, 0.3463], ["Al", "4e", 0.5, 0.1312, 0.7496]], "relaxed_in": "r²SCAN", "starting_structure": "a calculated one from the Open Quantum Materials Database"}, "values": {"curie_temperature_K": null, "mean_field_temperature_K": null, "curie_weiss_temperature_K": 79, "model_keeps_the_order": false, "magnon_bandwidth_meV": null, "mean_spins_with_what_they_induce_μB": {"Ti1": 0.49, "Ti2": 0.47}, "chief_couplings": [{"pair": "Ti1–Ti1", "distance_Å": 3.06, "neighbours": 2, "spins": "parallel", "J_meV": 16.1}, {"pair": "Ti1–Ti1", "distance_Å": 6.12, "neighbours": 2, "spins": "parallel", "J_meV": 1.8}, {"pair": "Ti2–Ti2", "distance_Å": 3.06, "neighbours": 2, "spins": "parallel", "J_meV": 15.6}, {"pair": "Ti2–Ti2", "distance_Å": 3.89, "neighbours": 1, "spins": "opposed", "J_meV": -0.49}, {"pair": "Ti2–Ti2", "distance_Å": 3.89, "neighbours": 1, "spins": "opposed", "J_meV": -0.29}, {"pair": "Ti2–Ti2", "distance_Å": 4.64, "neighbours": 1, "spins": "opposed", "J_meV": -4.6}, {"pair": "Ti2–Ti2", "distance_Å": 6.12, "neighbours": 2, "spins": "parallel", "J_meV": 2.4}, {"pair": "Ti1–Ti2", "distance_Å": 3.81, "neighbours": 1, "spins": "opposed", "J_meV": -0.31}, {"pair": "Ti1–Ti2", "distance_Å": 3.81, "neighbours": 1, "spins": "parallel", "J_meV": -0.06}, {"pair": "Ti1–Ti2", "distance_Å": 3.88, "neighbours": 2, "spins": "half opposed", "J_meV": -0.34}, {"pair": "Ti1–Ti2", "distance_Å": 4.73, "neighbours": 1, "spins": "opposed", "J_meV": -4.0}, {"pair": "Ti1–Ti2", "distance_Å": 4.73, "neighbours": 1, "spins": "parallel", "J_meV": -2.7}, {"pair": "Ti1–Ti2", "distance_Å": 5.63, "neighbours": 2, "spins": "opposed", "J_meV": -1.4}, {"pair": "Ti1–Ti2", "distance_Å": 5.63, "neighbours": 2, "spins": "parallel", "J_meV": -1.0}]}, "ground_state": {"method": "r²SCAN", "program": "dft", "energy_above_hull_meV_per_atom": 13, "magnetic_order": "ferrimagnetic", "kind_of_order_is_decided_in_this_method": false}, "notes_on_the_results": {"notes": ["In this calculation it is a metal.", "All of one atom's couplings add up to: Ti1 +35.5, Ti2 +42.2 meV. In such a sum each counts as positive where it favours this order. The model fades them out between 12 and 24 Å, and each sum is of the faded ones, though the chief couplings are given whole. Pairs that the crystal's symmetry relates have different couplings in this order, which no Heisenberg model on a rigid lattice would give. The couplings are therefore averaged, and then add up to: Ti1 +34.1, Ti2 +41.5 meV. In the model, parallel spins lie 9.4 meV per spin above this order, with the structure held.", "Cooled in UppASD, the model ends in a spiral or canted state, 2.2 meV per spin below this order. That gain is 10.1% of the cooled state's energy. In that state the Ti1–Ti2 pairs at 4.73 Å that are parallel in this order have a mean cosine of −0.39, and the Ti1–Ti2 pairs at 5.63 Å that are parallel in this order have a mean cosine of −0.39. That is for the averaged couplings. With those that were calculated, a small turn lowers this order's energy markedly, so a canted state or another order may lie lower.", "In a classical Monte Carlo (UppASD) the cooled state orders at 53 K, against 170 K in mean field. Since that state isn't the collinear order that was calculated, neither of its temperatures is given as a value. Couplings from small turns may not hold so far from the calculated order, so they suggest only that turning some spins would lower it. Moments this small change their size as they turn, which the model leaves out, so the temperatures may be wrong by a factor of two or more. In a ferrimagnet the Curie–Weiss temperature describes only the susceptibility far above the transition, and says little about the transition itself.", "The response is on a k-mesh of 672 points, with a smearing of 0.1 eV.", "A metal's distant couplings converge slowly. In our test on 142 metals of up to 16 atoms, by the force theorem, a k-mesh 1.5 times as fine, with the couplings faded out by 36 Å, changed the mean-field temperature by a median 1%. It changed those stiffnesses and magnon speeds that we would give as values by a median 3%, and one in ten by over 14%, and it reversed the order's stability against small turns in 9 of the metals.", "The remaining notes are on the crystal's structure and ground state.", "The magnetic order is undecided, since the lowest states are too close to rank with confidence. DFT often gives a metal weak moments that the real one lacks, so this one's may not be real."]}, "run_times": {"this_property": ["r²SCAN single point (9 atoms, 120 k-points, spin-polarised, light settings): 22 s on 4 vCPUs (AMD EPYC).", "r²SCAN single point with exchange couplings (9 atoms, 672 k-points, spin-polarised): 18 min on 16 vCPUs (Intel Xeon).", "UppASD, classical Heisenberg Monte Carlo temperature scan with the model's ground state (3 spins and 1,935 couplings per cell, supercells of some thousands of spins): 20 min on 2 vCPUs (AMD EPYC).", "Together these used 5.6 vCPU-hours."]}}